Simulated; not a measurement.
{"formula": "K4CeY3Te8", "space_group": "R-3m", "property": "magnetic ground state among collinear orders", "method": {"name": "r²SCAN+rVV10", "program": "dft", "known_error": "On compounds of Ce, Yb and the actinides in our tests, it told rightly whether a magnet has a net moment or is an antiferromagnet in 29 of 41, and gave moments to 30 of 43 that have no magnetic order."}, "notes": ["The moments are spins alone, and a site's is that within a sphere whose radius is about 0.4 of its atom's shortest bond.", "r²SCAN leaves the 4f electron of trivalent Ce at the Fermi level, which can make an insulator a metal. A partly filled 4f shell has several states in r²SCAN, and a calculation can end in one that is up to 0.1 eV per atom above the lowest.", "The ground state leaves out spin–orbit coupling, which may narrow its gap.", "The moment on Ce is the spin alone, without the orbital moment, which opposes the spin and is usually larger."], "caution": "Some of these results are doubtful; see the notes after them.", "structure": {"cell": {"a": 9.019, "c": 24.293}, "sites": [["K", "3a", 0, 0, 0], ["K", "9e", 0.5, 0, 0], ["Ce", "3b", 0, 0, 0.5], ["Y", "9d", 0.5, 0, 0.5], ["Te", "6c", 0, 0, 0.237], ["Te", "18h", 0.1627, 0.8373, 0.0952]], "relaxed_in": "r²SCAN+rVV10", "starting_structure": "a calculated one from the Alexandria database"}, "values": {"magnetic_order": "ferromagnetic", "kind_of_order_is_decided_in_this_method": false, "net_moment_μB_per_formula_unit": 1.0, "magnetisation_T": 0.02, "site_moments_μB": {"Ce": 1.04}, "list_of_orders": [{"order": "spins opposed in 2/3 of the Ce–Ce pairs at 9.02 Å and 1/3 at 9.63 Å", "energy_meV_per_magnetic_atom": -0.2}, {"order": "spins opposed in 2/3 of the Ce–Ce pairs at 9.02 Å and 2/3 at 9.63 Å", "energy_meV_per_magnetic_atom": -0.2}, {"order": "spins opposed in none of the Ce–Ce pairs at 9.02 Å and all at 9.63 Å", "energy_meV_per_magnetic_atom": 0.0}, {"order": "parallel spins", "energy_meV_per_magnetic_atom": 0}]}, "ground_state": {"method": "r²SCAN+rVV10", "program": "dft", "energy_above_hull_meV_per_atom": 3}, "notes_on_the_results": {"notes": ["By their coarse meshes of k-points, the list's energies can be several meV off.", "The magnetic order is undecided, since the lowest states are too close to rank with confidence. One of them has opposed spins and no net moment, and the values are for another. The spins lie 9.0 Å or more apart and hardly couple, so they would be paramagnetic at all but the lowest temperatures.", "No state is clearly lower than this one, of those found from five collinear starts. The list's distances and energies, per Ce, are from rougher runs with fewer k-points, on the structure relaxed from parallel spins. With the full k-points, and relaxed only where that promised a gain, the best other state lies 0.2 meV per Ce lower. That is so slight that parallel spins are shown by convention. The list leaves out the state without moments, which lies at +703.", "Its bands and formation energy have no values with spin–orbit coupling, since the further runs for that didn't find the crystal's gap again, even without the coupling.", "The sizes of their spin moments in μB with the coupling, and in brackets without it, are: Ce 1.03 (1.01), net 0.99 (1.00) per formula unit.", "Beside the open 4f shell of trivalent Ce, the gap in r²SCAN+rVV10 usually opens at the 4f levels, and one of this size was typically a third of HSE06's in our tests."]}}